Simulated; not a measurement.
{"formula": "CdIn4As4Se", "space_group": "R3m", "property": "refractive index and optical absorption", "method": {"name": "r²SCAN+rVV10 by independent particles, moved to HSE06's gap, without excitons, local fields, phonons or spin–orbit coupling", "program": "dft"}, "caution": "Some of these results are doubtful; see the notes after them.", "structure": {"cell": {"a": 4.3, "c": 52.848}, "sites": [["Cd", "3a", 0, 0, 0], ["In", "3a", 0, 0, 0.1983], ["In", "3a", 0, 0, 0.3986], ["In", "3a", 0, 0, 0.5978], ["In", "3a", 0, 0, 0.7984], ["As", "3a", 0, 0, 0.049], ["As", "3a", 0, 0, 0.2484], ["As", "3a", 0, 0, 0.4488], ["As", "3a", 0, 0, 0.8486], ["Se", "3a", 0, 0, 0.6474]], "relaxed_in": "r²SCAN+rVV10", "starting_structure": "a calculated one, made by putting other elements into a structure from the Materials Project or the Crystallography Open Database and relaxing it with the learned potential PET-OMat"}, "values": {"refractive_index_at_589_nm": null, "onset_of_direct_absorption_at_1_per_μm_eV": null}, "ground_state": {"method": "r²SCAN+rVV10", "program": "dft", "energy_above_hull_meV_per_atom": 8, "magnetic_order": "none"}, "notes_on_the_results": {"notes": ["The unshifted direct gap is under 0.15 eV. The dipoles grow as one over that gap, and a shift doesn't shrink them, so the absorption near the edge can be far too high. So none of the figures in these notes is given as a value.", "Optical spectrum by independent particles, in the DFT code with r²SCAN+rVV10, without excitons, local fields, phonons or spin–orbit coupling. Every transition is moved up by 0.30 eV, which makes the least direct gap 0.44 eV, as in HSE06. That is also its band gap.", "The transition across r²SCAN+rVV10's least direct gap, at Γ, is allowed: its Kane energy 2|p|²/m is 6.9 eV, as a mean over polarisations (10 across c and 0.00 along c). That is summed over the 2 transitions within about 0.03 eV of the lowest.", "Averaged over polarisations, absorption reaches 1 per μm (10⁴ cm⁻¹) at 0.52 eV, which is 0.09 eV above the band gap of 0.44 eV, and 10 per μm at 2.11 eV. At 589 nm (2.10 eV) it is 9.9 per μm.", "Some polarisation reaches 1 per μm at 0.47 eV, and at 0.69 eV all of them do, a spread of 0.22 eV. By axis, it is first reached at 0.47 eV across c and 0.69 eV along c.", "Up to 7 eV, the mean ε₂ has peaks of 11 at 2.8 eV and 17 at 4.7 eV.", "With the ions held, the mean permittivity is 11.09 in the static limit, for a long-wave index of 3.33 and a birefringence of 0.108. At 589 nm the mean refractive index is 3.61 (3.62 across c and 3.59 along c), with a birefringence of 0.035. That photon's energy lies above the direct gap, so the index there is the real part of a complex one, and can change fast with the wavelength. The mean index rises by 0.4851 from 656 to 486 nm, for an Abbe number of 5.4, which doesn't count, since the crystal absorbs at or near those wavelengths.", "Sunlight (AM1.5G) offers 66.8 mA/cm² above the band gap of 0.44 eV, of which a film 500 nm thick on a mirror, with no reflection at its front, absorbs 63.0. With only the radiative loss of a perfect absorber with that gap, the film's efficiency would be 10.8%.", "The shift exceeds the gap that it corrects, so the strength of the absorption near the edge is uncertain.", "The remaining notes are on the crystal's structure and ground state.", "In r²SCAN+rVV10, a gap as narrow as this crystal's is often half the real one, or less."], "on_the_method": {"known_error": "Our tests don't cover a spectrum that fails its checks."}}, "run_times": {"this_property": ["HSE06 single point (10 atoms, 64 k-points): 59 s on 16 vCPUs (AMD EPYC).", "HSE06 single point with band energies (10 atoms, 64 k-points, bands at 3 k-points): 67 s on 16 vCPUs (AMD EPYC).", "r²SCAN+rVV10 single point with independent-particle optics, 2 runs (10 atoms, 128 k-points): 22 s (1 k-point for the optics, 14 empty bands) and 21 min (51 empty bands) on 4 vCPUs (AMD EPYC).", "Together these used 2.0 vCPU-hours."]}}